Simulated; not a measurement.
{"formula": "C18H20MnN4O6S2", "space_group": "P-1", "property": "effective masses", "method": {"name": "r²SCAN+rVV10 without spin–orbit coupling or phonons, as the bare bands' conductivity masses, averaged over each edge's carriers at 300 K", "program": "The DFT code and BoltzTraP2 26.3.1", "known_error": "We have no test on magnets or on bands as narrow as its electrons' and holes', whose masses depend strongly on the functional, and whose real carriers often hop as small polarons."}, "notes": ["A carrier's mass is the harmonic mean over directions.", "The distance to the next band is the least at one k-point, among the states within 0.1 eV of the edge.", "A density-of-states mass is that of one band with both spins which would hold as many carriers.", "The moments are held in their order, which a real crystal may have lost at 300 K. Another order, even of nearly the same energy, can halve or double a heavy mass.", "Values are capped at 50 mₑ. A heavier mass is only rough, and the interpolation's noise can make it far too light.", "Coordinates of k are in the reciprocal axes of the conventional cell.", "The remaining notes are on the crystal's structure and ground state.", "Without a U, the gap in r²SCAN+rVV10 of a compound with moments on an open d shell can be several times too narrow.", "r²SCAN+rVV10 can choose the wrong magnetic order, or give one to a crystal that really has none."], "caution": "Some of these results are doubtful; see the notes after them.", "values": {"electron_mass_mₑ": 5.0, "electron_masses_by_direction_mₑ": {"at 14° from the normal to the ab plane": 2.8, "at 6° from b": 5.2, "at 5° from the normal to the bc plane": 20}, "electron_density_of_states_mass_mₑ": 3.9, "effective_density_of_conduction_states_at_300_K_per_cm3": 1.9e+20, "conduction_bottom_at": "zone-boundary point k = (−0.5, 0.5, 0.5)", "distance_to_the_next_conduction_band_of_its_spin_eV": 0.19, "distance_to_the_conduction_bottom_of_the_other_spin_eV": 0.04, "hole_mass_mₑ": 14, "hole_masses_by_direction_mₑ": {"at 4° from [111]": 5.7, "at 7° from a": 44, "at 4° from [01−1]": "over 50"}, "hole_density_of_states_mass_mₑ": 7.5, "effective_density_of_valence_states_at_300_K_per_cm3": 5.1e+20, "valence_top_at": "zone-boundary point k = (0, 0, 0.5)", "distance_to_the_next_valence_band_of_its_spin_eV": 0.25, "distance_to_the_valence_top_of_the_other_spin_eV": 1.55}, "structure": {"cell": {"a": 5.318, "b": 10.135, "c": 10.454, "alpha": 106.54, "beta": 101.18, "gamma": 103.14}, "sites": [["N", "2i", 0.0267, 0.2981, 0.7087], ["N", "2i", 0.3002, 0.0496, 0.1994], ["H", "2i", 0.0927, 0.8916, 0.5602], ["H", "2i", 0.1281, 0.6406, 0.7267], ["H", "2i", 0.1608, 0.1286, 0.737], ["H", "2i", 0.2068, 0.8163, 0.1988], ["H", "2i", 0.2574, 0.9807, 0.4626], ["H", "2i", 0.2497, 0.4194, 0.6172], ["H", "2i", 0.3184, 0.219, 0.6372], ["H", "2i", 0.3645, 0.6053, 0.0893], ["H", "2i", 0.4056, 0.1763, 0.9705], ["H", "2i", 0.4655, 0.0305, 0.8895], ["Mn", "1a", 0, 0, 0], ["C", "2i", 0.0441, 0.541, 0.7429], ["C", "2i", 0.0614, 0.9388, 0.4785], ["C", "2i", 0.1268, 0.4661, 0.1726], ["C", "2i", 0.1269, 0.1749, 0.6551], ["C", "2i", 0.1157, 0.4208, 0.6831], ["C", "2i", 0.1467, 0.7132, 0.2136], ["C", "2i", 0.1813, 0.3314, 0.0928], ["C", "2i", 0.2299, 0.5968, 0.1544], ["C", "2i", 0.3846, 0.1576, 0.2972], ["O", "2i", -0.0039, 0.2158, 0.0659], ["O", "2i", 0.3261, 0.0724, 0.9145], ["O", "2i", 0.3928, 0.3448, 0.056], ["S", "2i", 0.5006, 0.6938, 0.5713]], "relaxed_in": "r²SCAN+rVV10", "starting_structure": "a measured one from the Crystallography Open Database"}, "ground_state": {"method": "r²SCAN+rVV10", "program": "dft", "energy_above_hull_meV_per_atom": 191, "magnetic_order": "ferromagnetic", "kind_of_order_is_decided_in_this_method": false}, "notes_on_the_results": {"notes": ["Holes, whose edge lies at the zone-boundary point k = (0, 0, 0.5): 5.74 mₑ at 4° from [111], 43.8 at 7° from a and 73 at 4° from [01−1], with a harmonic mean of 14.2. Their density-of-states mass, that of one band with both spins which would hold as many carriers as all their valleys do, is 7.46 mₑ. At the edge's own wavevector, the next band of its spin lies 0.35 eV lower. Among the states within 0.1 eV of the edge, that vertical distance falls to about 0.25 eV. The other spin's edge lies about 1.55 eV lower.", "HSE06 puts the valence top at zone-boundary point k = (−0.5, 0.5, 0.5), so the holes' masses may differ from these.", "The gap of these bands, 0.88 eV, is well under HSE06's, 2.24, so their edges may be other states than the real ones, or have other shapes.", "The remaining notes are on the crystal's structure and ground state.", "Its volume ends 7% smaller than in the measured structure from which it began. The calculation leaves out thermal and zero-point expansion.", "The magnetic order is undecided, since the lowest states are too close to rank with confidence.", "The gap depends on the order: in r²SCAN+rVV10 and on the same k-points, another state, with opposed spins and no net moment, has a gap that is 0.06 eV wider."]}, "run_times": {"this_property": ["r²SCAN+rVV10 single point with band energies, 4 runs (51 atoms, 96 k-points, spin-polarised): from 52 s (bands at 58 k-points) to 4.1 min (bands at 320 k-points) on 16 vCPUs (AMD EPYC), summing to 9.6 min.", "BoltzTraP2, band interpolation and Boltzmann transport (51 atoms, 6 bands, 320 irreducible k-points): 3 s on 4 vCPUs (AMD EPYC).", "Together these used 2.6 vCPU-hours."]}}